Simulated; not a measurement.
{"formula": "Pr2Pt3Si5", "space_group": "Ibam", "property": "relaxed structure and formation energy", "method": {"name": "r²SCAN", "program": "our DFT code", "known_error": "On compounds of trivalent lanthanides with 4f in the core in our tests, it missed measured volumes by 1.5% and five formation enthalpies by 0.1 eV per atom on average. Its competing phases and elements may have used one too. Put on one zero, their energies agreed within 0.13 meV per atom in nine of ten, but about one magnetic run in fifty ended in another state."}, "notes": ["A learned potential took the relaxation's first steps, and DFT finished it. No distortion of lower symmetry was looked for, except any that an order of spins or orbitals brings, so the crystal may be unstable against one.", "The values with spin–orbit coupling rest on a further run, with no atom moved. All the others leave it out. In our tests on six compounds, our DFT code and VASP differed by 0.01 eV per atom on average in the coupling's effect on the formation energy. The coupling's change in the states at the Fermi level is from a coarse mesh of k-points, which in our tests left it up to 0.06 per eV per atom off.", "The hull is built from a list of measured and predicted phases of these elements, in the same method. Most of those were relaxed by a learned potential and then loosely by DFT, which in a few left the potential's cell as it was.", "The states at the Fermi level are averaged over about 0.1 eV.", "A label such as Pt1 counts that element's sites, in the structure's order.", "The formation energy is relative to double hcp Pr, fcc Pt and diamond Si.", "Our list of phases has no other structure of this formula, so none was compared.", "Pr is calculated as trivalent, with its 4f electrons held in the core, so their moment and levels are left out. Its PAW file is pslibrary's, regenerated with an added f projector that was set by agreement with VASP.", "Holding 4f in the core leaves false steps in formation energy from one lanthanide to the next. The energy above the hull mostly cancels these steps. A frozen 4f shell overstates the lanthanides' contraction. In our r²SCAN tests against measured cells, insulators' volumes were typically 2% too large with Pr or Nd and 1 to 2% too small with Dy to Tm, against 0.5% too large with Y, La or Lu.", "Its values with spin–orbit coupling are our DFT code's without it, plus the changes that VASP finds in r²SCAN, since our DFT code can't add it with our PAW files that hold 4f electrons in the core."], "values": {"formation_energy_eV_per_atom": -1.039, "energy_above_hull_meV_per_atom": 0, "band_gap_eV": 0.0, "states_at_fermi_level_per_eV_per_atom": 0.22, "unenhanced_sommerfeld_coefficient_mJ_per_K2_per_mol_of_atoms": 0.51, "density_g_per_cm3": 9.41, "volume_Å3_per_atom": 17.77, "magnetic_order_without_4f_moments": "none", "formation_energy_with_spin_orbit_eV_per_atom": -1.015, "band_gap_with_spin_orbit_eV": 0.0, "states_at_fermi_level_with_spin_orbit_per_eV_per_atom": 0.2, "dimensions_of_bonding": 3, "is_polar": false, "nearest_neighbours_Å": {"Pt–Si": 2.44, "Pr–Si": 3.06}, "neighbours": {"Pr": "10 Si at 3.06 to 3.29 Å and 7 Pt at 3.16 to 3.44 Å", "Pt1": "6 Si (4 at 2.50 and 2 at 2.68 Å), 2 Pt at 3.05 Å and 4 Pr at 3.42 Å", "Pt2": "5 Si (1 at 2.44, 2 at 2.45 and 2 at 2.46 Å) and 5 Pr at 3.16 to 3.44 Å", "Si1": "4 Pt at 2.46 Å, 4 Si (2 at 3.05 and 2 at 3.14 Å) and 4 Pr at 3.17 Å", "Si2": "3 Pt (2 at 2.45 and 1 at 2.68 Å), 2 Si at 2.52 Å and 4 Pr (2 at 3.24 and 2 at 3.29 Å) [3 more Si at 3.05 to 3.14 Å]", "Si3": "3 Pt (1 at 2.44 and 2 at 2.50 Å), 2 Si at 2.52 Å and 4 Pr (1 at 3.06, 1 at 3.12 and 2 at 3.28 Å)"}, "lowest_mixture_of_other_formulas": [{"formula": "PrPt2Si2", "space_group": "P4/nmm", "share_of_atoms": 0.5, "formation_energy_eV_per_atom": -1.175, "structure_is_by_analogy": true}, {"formula": "PrPtSi2", "space_group": "Cmcm", "share_of_atoms": 0.4, "formation_energy_eV_per_atom": -1.074, "structure_is_by_analogy": true}, {"formula": "Si", "share_of_atoms": 0.1}], "energy_above_that_mixture_meV_per_atom": -22}, "structure": {"cell": {"a": 9.995, "b": 11.649, "c": 6.106}, "sites": [["Pr", "8j", 0.2333, 0.3712, 0], ["Pt", "4a", 0, 0, 0.25], ["Pt", "8j", 0.1103, 0.6355, 0], ["Si", "4b", 0.5, 0, 0.25], ["Si", "8g", 0, 0.2301, 0.25], ["Si", "8j", 0.1474, 0.1135, 0]], "relaxed_in": "r²SCAN", "before_relaxation": {"source": "a calculated one from the Materials Project", "space_group": "Ibam", "cell": {"a": 10.054, "b": 11.708, "c": 6.14}, "sites": [["Pr", "8j", 0.2335, 0.3723, 0], ["Pt", "4a", 0, 0, 0.25], ["Pt", "8j", 0.1096, 0.6364, 0], ["Si", "4b", 0.5, 0, 0.25], ["Si", "8g", 0, 0.2291, 0.25], ["Si", "8j", 0.1492, 0.1145, 0]]}}, "measured": ["Measurements find no magnetic order, down to 2 K, by specific heat, on a polycrystal (Anand et al., arXiv:1206.6549, 2012). The calculation holds the 4f electrons of Pr in the core, and so leaves out their moments.", "The measured effective moment of the f ion is 3.39 μB, fitted above 100 K, from the magnetic susceptibility, on a polycrystal (Anand et al., arXiv:1206.6549, 2012)."], "notes_on_the_results": {"notes": ["The relaxed crystal is itself among the listed phases, one from the Materials Project, and the Materials Project or the COD lists a sample in its space group.", "No lower state came from starting with parallel spins.", "Its electrons could fill whole bands, but these overlap the next by at least 0.88 eV."]}, "run_times": {"relaxation_and_ground_state": ["The learned potential PET-OMat, first guess at the structure, which DFT may not use (20 atoms): 6 s on 4 vCPUs (Intel Xeon).", "Our DFT code, r²SCAN single point, 2 runs (20 atoms): 19 s (96 k-points, light settings) and 26 s (32 k-points, spin-polarised) on 4 vCPUs (AMD EPYC).", "Our DFT code, r²SCAN single point, 3 runs (20 atoms): from 12 s (96 k-points, spin-polarised, light settings) to 15 s (288 k-points) on 16 vCPUs (AMD EPYC), summing to 41 s.", "Our DFT code, r²SCAN relaxation (20 atoms, 144 k-points, 5 steps): 17 s on 16 vCPUs (AMD EPYC).", "Our DFT code, r²SCAN single point with band energies, 4 runs (20 atoms, 144 k-points): from 13 s (bands at 25 k-points) to 42 s (bands at 359 k-points) on 16 vCPUs (AMD EPYC), summing to 1.7 min."]}}